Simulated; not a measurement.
{"formula": "ZnSnP4O12", "space_group": "C2/c", "property": "elastic stiffness", "method": {"name": "r²SCAN, from the stresses under strains of about 1% with the atoms relaxed, at 0 K", "program": "dft", "known_error": "In our tests of r²SCAN on semiconductors and insulators without moments, the bulk modulus was typically 6% from the measured one (167 crystals), and the shear modulus 4%, mostly too high (57)."}, "notes": ["The constants are the independent ones, in Voigt's notation, with x along a and y in the plane of a and b.", "The first three moduli are a polycrystal's, as Hill's means of Reuss's and Voigt's bounds, and they give the sound speeds and the Debye temperature. The hydrostatic bulk modulus is a single crystal's, in the limit of zero pressure. The minimum conductivity is Cahill's estimate of what vibrations alone would carry in the same solid fully disordered, at high temperature, and isn't the crystal's.", "An elastically stable crystal can still have unstable vibrations.", "The values leave out spin–orbit coupling.", "The remaining notes are on the crystal's structure and ground state.", "The gap in r²SCAN is typically 20 to 30% too narrow, by our tests."], "caution": "Some of these results are doubtful; see the notes after them.", "structure": {"cell": {"a": 12.624, "b": 10.388, "c": 8.904, "beta": 126.07}, "sites": [["Zn", "4e", 0, 0.3196, 0.25], ["Sn", "4a", 0, 0, 0], ["P", "8f", 0.2253, 0.4411, 0.9774], ["P", "8f", 0.2308, 0.2496, 0.2253], ["O", "8f", 0.1099, 0.2101, 0.2112], ["O", "8f", 0.1324, 0.45, 0.4121], ["O", "8f", 0.1322, 0.0408, 0.8736], ["O", "8f", 0.1708, 0.3269, 0.0357], ["O", "8f", 0.1622, 0.1813, 0.6084], ["O", "8f", 0.2099, 0.3789, 0.7997]], "relaxed_in": "r²SCAN", "starting_structure": "a calculated one from the Alexandria database"}, "values": {"bulk_modulus_GPa": 47.3, "shear_modulus_GPa": 21.8, "young_modulus_GPa": 56.6, "poisson_ratio": 0.3, "elastically_stable": true, "elastic_constants_GPa": {"C11": 101, "C12": 38.5, "C13": 45.0, "C22": 102, "C23": 32.4, "C33": 43.2, "C44": 23.3, "C55": 37.7, "C66": 26.4, "C15": -3.9, "C25": -9.3, "C35": 3.2, "C46": -12.1}, "density_g_per_cm3": 3.52, "hydrostatic_bulk_modulus_GPa": 41.5, "bulk_modulus_bounds_GPa": [41.5, 53.1], "shear_modulus_bounds_GPa": [17.4, 26.1], "universal_anisotropy_index": 2.8, "bulk_over_shear_modulus": 2.17, "young_moduli_along_x_y_z_GPa": [52.2, 73.9, 19.4], "linear_compressibilities_along_x_y_z_per_TPa": [-1.22, 3.1, 22.2], "longitudinal_sound_speed_km_per_s": 4.66, "transverse_sound_speed_km_per_s": 2.49, "mean_sound_speed_km_per_s": 2.78, "debye_temperature_K": 351, "minimum_lattice_thermal_conductivity_W_per_m_K": 0.96}, "ground_state": {"method": "r²SCAN", "program": "dft", "energy_above_hull_meV_per_atom": 64, "magnetic_order": "none"}, "notes_on_the_results": {"notes": ["The crystal is so anisotropic that its polycrystal's shear modulus, and what follows from that, is only a rough guide.", "The remaining notes are on the crystal's structure and ground state.", "The crystal's relaxation moved far from the starting structure."]}, "run_times": {"this_property": ["r²SCAN relaxation in a fixed cell for the elastic constants, 9 runs (36 atoms, 45 k-points): from 8 s (1 step) to 1.8 min (7 steps) on 16 vCPUs, summing to 9.2 min."]}}